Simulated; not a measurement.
{"formula": "Sr5Ta4O15", "space_group": "P-3c1", "property": "band gap", "method": {"name": "HSE06, without phonons or spin–orbit coupling, but for the values that name the coupling", "program": "dft"}, "notes": ["HSE06's band edges were sought on its k-mesh, at points where the ground state's bands lie at or near their edges, and where its own levels pointed to a narrower gap. So a place that symmetry doesn't fix is usually taken from those bands, and is only rough.", "The change that spin–orbit coupling makes to the gap is from HSE06 made self-consistent with it.", "Coordinates of k are in the reciprocal axes of the conventional cell."], "caution": "The crystal's structure or ground state is in some doubt; see the notes after the results.", "values": {"band_gap_eV": 4.93, "gap_type": "indirect, but nearly direct", "valence_top_at": "near k = (0, 0.36, 0.22)", "conduction_bottom_at": "Γ", "least_direct_gap_eV": 4.95, "least_direct_gap_at": "Γ", "band_gap_with_spin_orbit_eV": 4.85, "least_direct_gap_with_spin_orbit_eV": 4.87}, "measured": ["Measured on Sr5Ta4O15 (hexagonal, P-3m1): band gap 4.75 eV (powder).", "Measured on Sr5Ta4O15 (P-3m1): band gap 4.75 eV (powder).", "Measured on Sr5Ta4O15 (P-3m1): band gap 4.51 eV (powder, optical absorption)."], "structure": {"cell": {"a": 5.661, "c": 23.057}, "sites": [["Sr", "2a", 0, 0, 0.25], ["Sr", "4d", "1/3", "2/3", 0.0281], ["Sr", "4d", "1/3", "2/3", 0.3601], ["Ta", "4c", 0, 0, 0.0921], ["Ta", "4d", "1/3", "2/3", 0.1978], ["O", "6f", 0.4594, 0, 0.25], ["O", "12g", 0.1012, 0.3317, 0.4439], ["O", "12g", 0.1209, 0.3304, 0.6546]], "relaxed_in": "r²SCAN", "starting_structure": "a calculated one from the Materials Project"}, "ground_state": {"method": "r²SCAN", "program": "dft", "energy_above_hull_meV_per_atom": 0, "band_gap_eV": 3.94, "band_gap_with_spin_orbit_eV": 3.84, "magnetic_order": "none"}, "notes_on_the_results": {"notes": ["The remaining notes are on the crystal's structure and ground state.", "Learned potentials relaxed some other structures of this formula and put them higher, and DFT didn't calculate them, so one may still be lower."], "on_the_method": {"known_error": "In our tests on 35 oxides of early transition metals to which it gave over 4 eV, HSE06's gap was always wider than the measured one, mostly an edge of absorption, by 1.0 eV on average."}}, "run_times": {"this_property": ["HSE06 single point with band energies (48 atoms, 16 k-points, bands at 5 k-points): 51 s on 32 vCPUs (AMD EPYC).", "HSE06 single point with band energies (48 atoms, 9 k-points, bands at 1 k-point): 42 s on 16 vCPUs (AMD EPYC).", "HSE06+SOC single point with band energies (48 atoms, 9 k-points, bands at 1 k-point): 9.2 min on 8 vCPUs (AMD EPYC).", "Together these used 1.9 vCPU-hours."]}}